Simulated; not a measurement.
{"material": "amorphous Hf₁₀Te₉₀ oxide", "nominal_atomic_percent": {"Hf": 3.33, "O": 66.67, "Te": 30.0}, "how_its_cells_were_made": "The learned potential PET-MAD-S 1.6 cooled 6 melts of about 100 atoms (starting temperature 2800 to 3100 K) at 61 to 67 K/ps, with its pressure corrected to DFT's, to 45% of their starting temperature, and then to 300 K in a few ps. VASP, in r²SCAN+rVV10 without spin, then relaxed each glass's atoms and volume at 0 K. Springs kept the hot anions from pairing. So fast a quench leaves more disorder than a real glass has, and the composition may really crystallise or unmix.", "cells": 5, "density": {"method": "The volume that VASP's r²SCAN+rVV10 gave after the learned potential's quench.", "known_error": "It was 4% from the measured density (root mean square) in 45 oxide glasses and dense films.", "g_per_cm3": 5.85}, "thermal_conductivity": {"method": "Calculated by the harmonic theory of Allen and Feldman, in r²SCAN+rVV10 without spin, by our plane-wave PAW DFT code. That relaxed each cell's atoms again at its volume, to 0.003 eV/Å, and found its force constants by perturbation theory, at 500 eV and Γ. They were interpolated to 4×4×4 wavevectors, with the long-ranged forces of the Born charges. A mode's diffusivity sums its couplings to the others by the heat flux, and we gave that sum's delta function a Gaussian's standard deviation of 0.9 to 0.93 meV, which is four spacings of the lower half of the modes. The modes have Bose–Einstein statistics, and the structure is frozen at every temperature. Anharmonicity, the long free paths of sound waves, any electrons' heat and a film's interfaces are left out.", "known_error": "It usually reads low, and it failed its check on films. For about 55 bulk oxide glasses at room temperature, it gave a median 0.8 of the measured value, and 0.65 to 1.1 for eight in ten. About a quarter of those were measured as diffusivities, which we multiplied by our own heat capacities. For 19 oxide and nitride films the median was 0.8 too, but that range was 0.5 to 1.6, and it predicted the changes between one laboratory's films no better than assuming none. In–Zn and In–Ga–Zn oxides read 0.45 to 0.75, and no oxide of Hf or Zr could be checked. Other temperatures are nearly unchecked, and the cold values can be much lower still, as Si₃N₄'s was at 100 K.", "numerical_tests": "In tests on three to fourteen oxide cells each, other k-points, a higher cutoff or HSE06 moved the value at 300 K by under 2%. Twice the atoms moved Al₂O₃'s by 2%, and SiO₂'s by −1 ± 8%. VASP's force constants, with our own sum, agreed within 3% in two cells.", "cautions": ["Some of these results are doubtful; see the notes after them."], "at_300_k_w_per_m_k": 0.489, "its_standard_error_over_the_cells": 0.02, "by_cell_at_300_k_w_per_m_k": {"1": 0.46, "2": 0.482, "3": 0.497, "4": 0.447, "5": 0.56}, "thermal_diffusivity_at_300_k_mm2_per_s": 0.235, "by_temperature_w_per_m_k": {"100 K": 0.285, "150 K": 0.364, "200 K": 0.42, "250 K": 0.46, "300 K": 0.489, "400 K": 0.527, "500 K": 0.549, "600 K": 0.562}, "notes_on_the_results": {"cautions": ["In cells 2 and 3, some interpolated modes away from Γ are imaginary, and are left out."]}}, "minimum_thermal_conductivity": {"method": "Cahill and Pohl's formula, for comparison, with the speeds of sound from Voigt's averages of VASP's r²SCAN+rVV10 elastic constants. For those a learned potential proposed how the ions follow a strain.", "known_error": "For about 75 oxides and nitrides, the value at 300 K was a median 1.0 times the measured one, and 0.7 to 1.6 for eight in ten. Such cells' Young's moduli average about a fifth under the measured ones, so the speeds are probably a tenth low.", "longitudinal_and_transverse_speeds_km_per_s": [3.27, 1.83], "at_300_k_w_per_m_k": 0.59, "at_high_temperature_w_per_m_k": 0.62}, "thermodynamics": {"method": "Our harmonic sums over the same r²SCAN+rVV10 modes of our DFT code, at constant volume.", "known_error": "They weren't checked against measurements. They leave out anharmonicity, expansion, the glass transition and the configurational entropy.", "heat_capacity_j_per_g_k": {"100 K": 0.176, "150 K": 0.243, "200 K": 0.292, "250 K": 0.329, "300 K": 0.355, "400 K": 0.39, "500 K": 0.41, "600 K": 0.422}, "vibrational_entropy_at_300_k_j_per_k_and_mole_of_atoms": 24.0, "zero_point_energy_mev_per_atom": 61.8}, "vibrations": {"method": "Our sums over the same harmonic r²SCAN+rVV10 modes and Allen–Feldman diffusivities of our DFT code, with the cells pooled. A participation ratio is 1 where all atoms share a mode's energy equally.", "known_error": "They weren't checked against measurements. In four cells of various glasses, VASP's wavenumbers agreed within about 5 cm⁻¹ (root mean square). So small a cell describes the lowest band poorly, and overstates a localised mode's participation ratio.", "columns": ["per cent of the modes", "their mean diffusivity in mm²/s", "per cent of the conductivity at 300 K", "their mean participation ratio at Γ", "per cent of the infrared intensity at Γ, by the Born charges of every cell"], "by_wavenumber_per_cm": {"0 to 50": [4.9, 0.514, 13.7, 0.29, 0.4], "50 to 100": [11.3, 0.309, 18.7, 0.31, 1.9], "100 to 150": [10.3, 0.232, 12.6, 0.36, 3.0], "150 to 200": [10.4, 0.218, 11.6, 0.39, 4.9], "200 to 250": [8.9, 0.198, 8.7, 0.36, 7.0], "250 to 300": [7.5, 0.203, 7.1, 0.33, 8.7], "300 to 350": [7.2, 0.222, 7.1, 0.3, 9.6], "350 to 400": [6.1, 0.186, 4.8, 0.24, 6.5], "400 to 450": [5.3, 0.165, 3.4, 0.17, 6.2], "450 to 500": [3.9, 0.128, 1.8, 0.11, 4.2], "500 to 550": [2.5, 0.087, 0.7, 0.08, 5.0], "550 to 600": [3.1, 0.128, 1.2, 0.11, 11.0], "600 to 650": [5.0, 0.199, 2.6, 0.17, 14.6], "650 to 700": [3.9, 0.236, 2.2, 0.21, 7.4], "700 to 750": [4.0, 0.263, 2.3, 0.19, 4.4], "750 to 800": [4.2, 0.178, 1.4, 0.15, 3.2], "800 to 850": [1.1, 0.088, 0.2, 0.06, 1.2], "850 to 900": [0.5, 0.022, 0.0, 0.04, 0.6], "900 to 950": [0.1, 0.023, 0.0, 0.04, 0.1]}}, "dielectric_response": {"method": "Perturbation theory in r²SCAN+rVV10 by our DFT code, on a shifted 2×2×2 mesh, with the ions' part from the harmonic modes at Γ. One soft mode can dominate that part in a cell, so these are medians over every cell.", "known_error": "These weren't themselves checked against measurements. In 356 oxide cells both constants were a median 2% above those of a method in VASP, whose static constant erred by about 25% against measured oxides. That one was 1.6 to 1.8 times too high for five of nine films with much La or Zr, and only 0.4 to 0.6 of the four highest measured constants, those of Nb₂O₅, SrTa₂O₆, LaLuO₃ and a bismuth borate.", "electronic_dielectric_constant": 4.54, "static_dielectric_constant": 19.5, "mean_born_charges_e": {"Hf": 5.56, "O": -2.19, "Te": 4.27}}, "notes_on_the_results": {"remarks": ["One melt gave no relaxation. The relaxation stalled."]}, "run_times": ["r²SCAN+rVV10 relaxation, perturbation theory with a field and Allen–Feldman sums in our DFT code, 5 runs (99 to 102 atoms): 695 to 1,037 s each on 16 vCPUs (AMD EPYC)."]}